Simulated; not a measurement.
{"formula": "ZnTaO3", "space_group": "P-1", "property": "Seebeck coefficient against doping and temperature", "of": {"carriers": "holes"}, "method": {"name": "Boltzmann equation at a constant relaxation time, on HSE06's bands with spin–orbit coupling, as our own script fitted them to its levels and r²SCAN's", "program": "The DFT code and BoltzTraP2 26.3.1", "known_error": "In our only tests with gaps over 1 eV in r²SCAN, on three oxides and TiCoSb, whose gaps reach 2.2 eV, it fell short of all 14 measured coefficients, typically by a third. Our checks add no k-points between the lines that a note describes, so a value can occasionally be off by several times what they show, above all where many bands cross near an edge, as in a supercell."}, "notes": ["Each mass is that of one parabolic band with as many holes and the same conductivity or Seebeck coefficient.", "While one sign of carrier conducts, the coefficient depends on how the relaxation time changes with energy, and not on its length. The second set of values has scattering in proportion to the density of states, which in doped crystals missed measurements by more, nearly always falling short, and sometimes had the wrong sign.", "The highest power factor is sought among the dopings of 10¹⁷ to 10²¹ per cm³ that give the coefficient the carriers' own sign, and leave the Fermi level within 0.5 eV of the gap.", "Doping only moves the Fermi level in the static crystal's bands, which is crude at 10²¹ per cm³. Phonon drag and polarons are left out, and whether the crystal can be so doped or so heated isn't calculated.", "The remaining notes are on the crystal's structure and ground state.", "The gap of an oxide of Zn, Cd, In or tetravalent Sn in r²SCAN is often half the real one."], "caution": "Some of these results are doubtful; see the notes after them.", "values": {"net_doping_per_cm3": [1e+18, 1e+19, 1e+20, 1e+21], "seebeck_coefficient_microvolt_per_K": {"300 K": [602, 404, 210, 69], "600 K": [688, 490, 294, 124], "900 K": [738, 540, 343, 157]}, "seebeck_coefficient_with_scattering_by_density_of_states_microvolt_per_K": {"300 K": [568, 371, 182, 9], "600 K": [642, 444, 247, 73], "900 K": [694, 496, 299, 124]}, "seebeck_coefficient_by_axis_microvolt_per_K": {"best conducting": {"300 K": [602, 404, 209, 57], "600 K": [678, 480, 283, 111], "900 K": [726, 527, 330, 147]}, "second": {"300 K": [631, 433, 246, 156], "600 K": [782, 584, 388, 187], "900 K": [810, 611, 412, 201]}, "third": {"300 K": [null, null, null, null], "600 K": [null, null, null, null], "900 K": [null, null, null, null]}}, "conductivity_over_relaxation_time_1e18_per_ohm_m_s": {"300 K": [0.029, 0.29, 2.8, 23], "600 K": [0.025, 0.25, 2.5, 22], "900 K": [0.022, 0.22, 2.2, 20]}, "conductivity_over_relaxation_time_by_axis_1e18_per_ohm_m_s": {"best conducting": {"300 K": [0.08, 0.8, 7.9, 61], "600 K": [0.068, 0.68, 6.6, 54], "900 K": [0.056, 0.56, 5.5, 47]}, "second": {"300 K": [0.0049, 0.049, 0.5, 8.6], "600 K": [0.0075, 0.075, 0.78, 11], "900 K": [0.0098, 0.098, 1.0, 11]}, "third": {"300 K": [null, null, null, null], "600 K": [null, null, null, null], "900 K": [null, null, null, null]}}, "fermi_level_below_the_valence_band_top_eV": {"300 K": [-0.12, -0.06, 0.01, 0.14], "600 K": [-0.29, -0.17, -0.05, 0.12], "900 K": [-0.49, -0.31, -0.13, 0.09]}, "conductivity_mass_in_electron_masses": {"300 K": [0.98, 0.98, 1.0, 1.2], "600 K": [1.1, 1.1, 1.1, 1.3], "900 K": [1.3, 1.3, 1.3, 1.4]}, "seebeck_mass_in_electron_masses": {"300 K": [2.3, 2.3, 2.3, 2.4], "600 K": [2.3, 2.3, 2.2, 2.3], "900 K": [2.2, 2.2, 2.2, 2.2]}, "highest_power_factor_over_relaxation_time_1e10_W_per_m_K2_s": {"300 K": 13, "600 K": 33, "900 K": 49}, "doping_at_that_power_factor_per_cm3": {"300 K": 2e+20, "600 K": 7e+20, "900 K": 9e+20}, "seebeck_coefficient_at_that_power_factor_microvolt_per_K": {"300 K": 161, "600 K": 145, "900 K": 168}, "gap_of_these_bands_eV": 2.67}, "structure": {"cell": {"a": 3.841, "b": 3.895, "c": 9.362, "alpha": 89.49, "beta": 78.11, "gamma": 87.16}, "sites": [["Zn", "2i", 0.223, 0.2854, 0.0046], ["Ta", "2i", 0.3246, 0.9655, 0.3519], ["O", "2i", 0.2027, 0.0055, 0.5926], ["O", "2i", 0.3285, 0.4876, 0.3537], ["O", "2i", 0.4244, 0.9919, 0.1449]], "relaxed_in": "r²SCAN", "starting_structure": "a calculated one from the Alexandria database"}, "ground_state": {"method": "r²SCAN", "program": "dft", "energy_above_hull_meV_per_atom": 122, "magnetic_order": "none"}, "notes_on_the_results": {"notes": ["The bands are r²SCAN's, corrected by a fit to HSE06's own levels at 57 k-points. Near the edges the fit misses a point that is left out of it by about 2 meV, on average.", "The bands have a gap of 2.67 eV, against a gap of 2.09 eV in r²SCAN with spin–orbit coupling.", "Within 0.3 eV of their top, the valence bands have maxima at the zone-boundary point k = (0, 0.5, −0.5) (one valley) and at the zone-boundary point k = (0.5, 0, 0) (one valley, 0.15 eV lower). Here k is in the reciprocal axes of the conventional cell. Valleys with a barrier of under 15 meV between them count as one. Where two bands cross, the interpolation can make the crossing look like a valley.", "The sums count the calculated bands' states within 1.2 eV of the band edges, with BoltzTraP2's limit on the Fermi function's argument (fd._FD_XMAX) set to 60. For the second set, our script finds the mean squared velocity at each energy in bins of 0.005 meV, on up to eight randomly shifted k-meshes.", "BoltzTraP2 interpolated the bands from 1,433 k-points that symmetry leaves distinct, and misses further points near the edges by about 1 meV. The crystal's lattice planes lie up to 9.2 Å apart, so each k-point near a band edge was put on a line of 12 across the zone, at right angles to those planes. As a check, the sums were repeated with lines of half as many, and with a Fourier series that is smoother from one line to the next, each time with other random shifts. That changes the given tables of Seebeck coefficients and conductivities by 1% or less, with a coefficient's size taken as at least 86 μV/K and at most 500. The values along an axis are null wherever it conducts under 2% as well as the best, since the fit's errors of a few meV can exceed the bands' own dispersion along it.", "The values without an axis are for grains of all orientations side by side. In so low a symmetry the axes are the conductivity's principal ones, which are found anew at each doping and temperature. It can conduct under 5% as well along the third as it does at best, so the coefficient there is of little use."]}, "run_times": {"this_property": ["r²SCAN+SOC single point with band energies, 8 runs (10 atoms, 72 k-points): from 9 s (bands at 20 k-points) to 49 s (bands at 151 k-points) on 16 vCPUs, summing to 2.9 min.", "Gaussian-process model of a hybrid's correction to the bands, 3 runs: 2 s each on 4 vCPUs (AMD EPYC), summing to 6 s.", "HSE06+SOC single point with band energies, 2 runs (10 atoms, 36 k-points, light settings): 48 s (bands at 21 k-points) and 56 s (bands at 16 k-points) on 16 vCPUs (AMD EPYC).", "r²SCAN+SOC single point with band energies, 5 runs (10 atoms, 72 k-points): from 39 s to 1.8 min (both of those: bands at 152 k-points) on 16 vCPUs (Intel Xeon), summing to 4.5 min.", "BoltzTraP2, band interpolation and Boltzmann transport, 3 runs (10 atoms, 4 bands): from 32 s (893 irreducible k-points) to 52 s (1,433 irreducible k-points) on 4 vCPUs (AMD EPYC), summing to 2.2 min.", "BoltzTraP2, band interpolation and search for valleys (10 atoms, 4 bands, 677 irreducible k-points): 13 s on 4 vCPUs (AMD EPYC).", "Together these used 2.6 vCPU-hours."]}}